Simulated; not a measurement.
{"property": "core-level binding energies and their shifts (XPS)", "surface": "Si(111), with one Cl on each top Si atom", "species": "AlMe2(OiPr) (isopropoxodimethylaluminium), after a reaction on the surface. It is split into C4H10AlClO (with Cl from the slab, with no bond to the surface) and CH3 (bonded to the surface's Si). Within the adsorbate 1 Al–C bond opened. Within the slab 1 Si–Cl bond opened.", "structure_from": "r²SCAN+rVV10 in our DFT code relaxed it, after a search with a learned potential. That search was for the whole adsorbate and met this product on the way, so other products may lie lower, and the barrier to it wasn't calculated. In that functional it lies at -1.49 eV from the clean slab and the free adsorbate.", "series": ["Core levels of the products of the adsorption of compounds of Al on Si(111), with one Cl on each top Si atom, changing the ligands", "Core levels of the products of the adsorption of AlMe2(OiPr) on Si(111), changing how the surface is ended"], "slab": "The slab was cut from the bulk crystal, with 3 bilayers and an H-capped back. The lowest bilayer and its H are held. Here its cell has 54 Si, 22 H, 9 Cl, Al, 5 C and O in all, on 1.15 nm², which makes 0.87 of the added species per nm².", "definition": "A binding energy is the energy that takes one electron out of that atom's core shell, with the other electrons relaxed and the nuclei held, as in the main line of an X-ray photoelectron spectrum (XPS). It counts from the clean face's vacuum level, with the substrate's own lines held where they are on the clean face, as spectra are aligned in practice. A measured spectrum counts from the sample's Fermi level, and so lies several eV lower, so it's the distances between the lines here, the substrate's included, that compare with one. A shift is this line less the other, so that a positive one is a higher binding energy. Its initial-state part is the change in the depth of the shell's Kohn–Sham level without a hole, and its final-state part is the rest, which is negative where the hole is better screened. Satellites, multiplets and vibrations are left out.", "method": "Plane-wave PAW DFT in VASP 6.6.1, in r²SCAN, HSE06 and PBEsol, all on that one structure, with a cutoff of 450 eV, real-space projectors, Gaussian smearing of 0.05 eV, a shifted 2×2 mesh, and the Coulomb kernel cut off across the vacuum. The PAW files are Si_GW, H, Cl_GW, Al_GW, C and O. Each energy is the difference of two self-consistent total energies, with and without the hole (ΔSCF). The hole is spherical and has no spin, and the rest of the core is frozen. The runs have no spin. The electron leaves the slab. Our own classical correction turns the thin slab, with a hole in every cell, into a thick solid with one hole. It treats the hole as a charge in a layered dielectric (after Komsa and Pasquarello, Phys. Rev. Lett. 110, 095505, 2013), whose permittivity is the slab's own answer to a field in r²SCAN. With a hole the bands' fillings are held, with few or no empty bands, so VASP's warnings of too few bands and of their order are expected. The energy is minimised until a step gains under 3 meV, or for at most 16 steps (twice, if those still gain over 30), in PBEsol from the ground state's orbitals, and then in each other functional from the last one's. That aims at the state which grows out of the ground state, though where the hole pulls an empty level down, electrons can drift into it. HSE06 took one point of that mesh, plus r²SCAN's change from there to the whole mesh. Charges are Bader's, from critic2, and count the hole's own. They're only a rough guide to a shift, since a hole makes its atom's basin swell, and the border between two atoms of one element moves easily. So a species' gain of Bader electrons overstates what the hole draws from the slab, most of all where its atom is bonded to the surface. A bond here is a distance within about 0.4 Å of the sum of two covalent radii. For H that is 0.3 Å, so a line's fragment may be named without an H that bridges to the surface.", "scale": "The calculation gives only differences, so each functional is made to match one measured line of each element, which no shift depends on: Al 2p3/2 at 72.7 eV from the Fermi level in aluminium (as given by Preobrajenski et al., 2021), with HSE06 made to match r²SCAN on AlCl3 gas instead; C 1s at 290.84 eV in CH4 gas (as given by Wang and Chong, 2025); O 1s at 539.9 eV in H2O gas (as given by Ozaki et al., 2016); Si 2p3/2 at 107.1 eV in SiH4 gas (our estimate from the 107.3 eV that Ozaki et al., 2016 give for Si 2p, which we take for the doublet's centre); Cl 2p3/2 at 207.39 eV in HCl gas (as given by Beach, 1985). ", "known_errors": "Our lab check was on bare and ended faces of Si, Ge, diamond and SiC, small organic molecules on Si and Ge, and bare III–V faces. r²SCAN missed 31 measured shifts between two lines of one element in one sample by 0.12 eV on average, or 25% of their mean size (HSE06 by 0.12 eV and PBEsol by 0.14 eV), and by 0.6 at most, and had the right sign in 24 of the 25 of 0.2 eV or more. It missed 6 distances between lines of unlike elements by 0.17 eV on average, or 0.06% (HSE06 by 0.16 eV and PBEsol by 0.24 eV), and by 0.3 at most. In a change of those from one species or surface to another it missed by 0.23 eV, or 25% of the changes' mean size. That met our own marks. It had no case like this one, with such a species on this sort of substrate, so these values' errors may be larger. The scale of Al is set in a metallic crystal, and carries over to other materials less well. On such scales r²SCAN's binding energies of gases were off from measurements by -0.1 to +0.1 eV for Sn, -1.2 to -0.3 eV for Ti, -1.1 to -0.3 eV for Cr, +0.3 to +0.4 eV for Fe and +0.2 to +0.9 eV for Co (at most 0.3%), and no other element was tested. A distance between such a line and another element's has that error too, and shifts between like compounds should be surer. On the molecules by which we chose the PAW files, r²SCAN's shifts differed on average from those of all-electron PySCF, whose whole core relaxes, by 0.15 eV for Al (6%; 6 molecules; 0.09 eV in the final-state part alone), 0.05 eV for C (1%; 10 molecules; 0.03 eV in the final-state part alone), 0.03 eV for O (2%; 8 molecules; 0.05 eV in the final-state part alone), 0.18 eV for Si (7%; 6 molecules; 0.11 eV in the final-state part alone) and 0.09 eV for Cl (3%; 7 molecules; 0.03 eV in the final-state part alone). In tests on a few insulators and semiconductors, a line moved by 0.03 eV on average and 0.16 at most with the holes twice as far apart, at the same coverage (21 holes, in PBEsol); by 0.03 eV on average and 0.10 at most with a thicker slab (9 holes, in PBEsol); by 0.01 eV on average and 0.08 at most with a finer k-mesh (15 holes, in PBEsol); by 0.03 eV on average and 0.13 at most with a cutoff of 600 eV and exact projectors (9 holes, in r²SCAN). No shift of a surface species from a free molecule was checked against measurements, and such a one also has the error of the face's vacuum level. The lines are for this coverage, and include the field of the species in the other cells. In three PBEsol tests outside metals, a quarter of the coverage moved a line by 0.14 to 0.37 eV, or 14 to 27% of the species' change to the vacuum level. A line also depends on its structure: bonds 0.02 Å shorter moved one molecule's Hf 4f by 0.22 eV.", "substrate": {"about": "Its own lines are of a hole on one atom near the clean slab's middle, which is only 6 Å under its outermost atoms, moved by their initial-state shifts to the mean of that element's atoms there.", "binding_energy_eV": {"Si 2p3/2": {"r²SCAN": 105.07, "HSE06": 105.23, "PBEsol": 105.14}}, "electronic_permittivity_in_the_slab's_middle_in_r²SCAN": 10.9, "change_of_the_vacuum_level_from_the_clean_face's_in_r²SCAN_eV": -0.16}, "lines": [{"line": "Al 2p3/2", "atom": "Al1", "which_is": "Al in C4H10AlO, bonded to O and C, and to Cl of the surface", "atoms_like_it_with_itself": 1, "bond_lengths_ang": {"O": [1.67], "C": [1.93], "surface Cl": [2.11]}, "height_over_the_clean_face's_outermost_heavy_atom_ang": 3.0, "binding_energy_eV": {"r²SCAN": 79.68, "HSE06": 79.7, "PBEsol": 79.51}, "shifts": [{"from": "free AlMe2(OiPr)'s Al bonded to O and 2 C", "eV": {"r²SCAN": 0.24, "HSE06": 0.27, "PBEsol": 0.14}, "initial-state_part_in_r²SCAN_eV": 1.29, "final-state_part_in_r²SCAN_eV": -1.05}], "in_r²SCAN": {"bader_charge_without_and_with_the_hole_e": [2.33, 2.49], "species'_gain_of_bader_electrons_with_the_hole": 0.32, "correction_for_the_hole's_images_already_included_eV": 3.5}}, {"line": "C 1s", "atom": "C2", "which_is": "C in CH3, bonded to 3 H, and to Si of the surface", "atoms_like_it_with_itself": 1, "bond_lengths_ang": {"H": [1.09, 1.09, 1.09], "surface Si": [1.88]}, "height_over_the_clean_face's_outermost_heavy_atom_ang": -0.1, "binding_energy_eV": {"r²SCAN": 288.94, "HSE06": 288.99, "PBEsol": 288.89}, "shifts": [{"from": "free AlMe2(OiPr)'s C bonded to 3 H and Al", "eV": {"r²SCAN": -0.64, "HSE06": -0.63, "PBEsol": -0.78}, "initial-state_part_in_r²SCAN_eV": 1.48, "final-state_part_in_r²SCAN_eV": -2.12}], "in_r²SCAN": {"bader_charge_without_and_with_the_hole_e": [-0.82, -1.45], "species'_gain_of_bader_electrons_with_the_hole": 0.31, "correction_for_the_hole's_images_already_included_eV": 2.87}}, {"line": "O 1s", "atom": "O3", "which_is": "O in C4H10AlO, bonded to C and Al", "atoms_like_it_with_itself": 1, "bond_lengths_ang": {"C": [1.42], "Al": [1.67]}, "height_over_the_clean_face's_outermost_heavy_atom_ang": 2.9, "binding_energy_eV": {"r²SCAN": 536.33, "HSE06": 536.29, "PBEsol": 536.41}, "shifts": [{"from": "free AlMe2(OiPr)'s O bonded to C and Al", "eV": {"r²SCAN": -0.46, "HSE06": -0.46, "PBEsol": -0.51}, "initial-state_part_in_r²SCAN_eV": 0.63, "final-state_part_in_r²SCAN_eV": -1.09}], "in_r²SCAN": {"bader_charge_without_and_with_the_hole_e": [-1.41, -0.79], "species'_gain_of_bader_electrons_with_the_hole": 0.15, "correction_for_the_hole's_images_already_included_eV": 3.5}}, {"line": "C 1s", "atom": "C4", "which_is": "C in C4H10AlO, bonded to H, O and 2 C", "atoms_like_it_with_itself": 1, "bond_lengths_ang": {"H": [1.1], "O": [1.42], "C": [1.52, 1.52]}, "height_over_the_clean_face's_outermost_heavy_atom_ang": 2.9, "binding_energy_eV": {"r²SCAN": 291.18, "HSE06": 291.23, "PBEsol": 291.19}, "shifts": [{"from": "free AlMe2(OiPr)'s C bonded to H, O and 2 C", "eV": {"r²SCAN": -0.72, "HSE06": -0.7, "PBEsol": -0.75}, "initial-state_part_in_r²SCAN_eV": 0.38, "final-state_part_in_r²SCAN_eV": -1.1}], "in_r²SCAN": {"bader_charge_without_and_with_the_hole_e": [0.56, -0.54], "species'_gain_of_bader_electrons_with_the_hole": 0.12, "correction_for_the_hole's_images_already_included_eV": 3.5}}, {"line": "C 1s", "atom": "C5", "which_is": "C in C4H10AlO, bonded to 3 H and Al", "atoms_like_it_with_itself": 1, "bond_lengths_ang": {"H": [1.09, 1.09, 1.09], "Al": [1.93]}, "height_over_the_clean_face's_outermost_heavy_atom_ang": 3.1, "binding_energy_eV": {"r²SCAN": 288.9, "HSE06": 288.96, "PBEsol": 288.98}, "shifts": [{"from": "free AlMe2(OiPr)'s C bonded to 3 H and Al", "eV": {"r²SCAN": -0.67, "HSE06": -0.65, "PBEsol": -0.7}, "initial-state_part_in_r²SCAN_eV": 0.48, "final-state_part_in_r²SCAN_eV": -1.15}], "in_r²SCAN": {"bader_charge_without_and_with_the_hole_e": [-0.75, -1.39], "species'_gain_of_bader_electrons_with_the_hole": 0.12, "correction_for_the_hole's_images_already_included_eV": 3.5}}, {"line": "C 1s", "atom": "C6", "which_is": "C in C4H10AlO, bonded to 3 H and C", "atoms_like_it_with_itself": 2, "bond_lengths_ang": {"H": [1.09, 1.09, 1.09], "C": [1.52]}, "height_over_the_clean_face's_outermost_heavy_atom_ang": 3.6, "binding_energy_eV": {"r²SCAN": 289.56, "HSE06": 289.58, "PBEsol": 289.57}, "shifts": [{"from": "free AlMe2(OiPr)'s C bonded to 3 H and C", "eV": {"r²SCAN": -0.73, "HSE06": -0.72, "PBEsol": -0.75}, "initial-state_part_in_r²SCAN_eV": 0.26, "final-state_part_in_r²SCAN_eV": -0.99}], "in_r²SCAN": {"bader_charge_without_and_with_the_hole_e": [-0.01, -1.11], "species'_gain_of_bader_electrons_with_the_hole": 0.09, "range_of_the_like_atoms'_initial-state_shifts_from_this_one_eV": [0.0, 0.09], "correction_for_the_hole's_images_already_included_eV": 3.61}}, {"line": "Si 2p3/2", "atom": "Si7", "which_is": "surface Si bonded to 3 Si, and to C of the species", "atoms_like_it_with_itself": 1, "bond_lengths_ang": {"Si": [2.35, 2.35, 2.36], "species C": [1.88]}, "height_over_the_clean_face's_outermost_heavy_atom_ang": -2.0, "binding_energy_eV": {"r²SCAN": 105.11, "HSE06": 105.24, "PBEsol": 105.14}, "shifts": [{"from": "the substrate's own line", "eV": {"r²SCAN": 0.04, "HSE06": 0.01, "PBEsol": 0.01}, "initial-state_part_in_r²SCAN_eV": -0.21, "final-state_part_in_r²SCAN_eV": 0.25}], "in_r²SCAN": {"bader_charge_without_and_with_the_hole_e": [1.02, -0.74], "correction_for_the_hole's_images_already_included_eV": 2.67}}, {"line": "Cl 2p3/2", "atom": "Cl8", "which_is": "surface Cl bonded to Al of the species", "atoms_like_it_with_itself": 1, "bond_lengths_ang": {"species Al": [2.11]}, "height_over_the_clean_face's_outermost_heavy_atom_ang": 3.0, "binding_energy_eV": {"r²SCAN": 204.45, "HSE06": 204.45, "PBEsol": 204.42}, "in_r²SCAN": {"bader_charge_without_and_with_the_hole_e": [-0.82, 0.01], "correction_for_the_hole's_images_already_included_eV": 3.5}}], "agreement_of_the_functionals": {"shifts_whose_sign_they_agree_on": 6, "shifts_whose_sign_they_disagree_on": 0, "other_shifts_within_0.1_eV_of_zero_in_one_or_more": 1, "their_mean_span": "0.07 eV, or 14% of the shifts' mean size"}, "clean_face's_top_atoms'_binding_energies_in_r²SCAN_eV": ["Cl bonded to Si, 0.0 Å deep: 204.47", "Si bonded to Cl and 3 Si, 2.1 Å deep: 105.86", "Si bonded to 4 Si, 2.8 Å deep: 104.90"], "structure": {"about": "In Å, with z along the outward normal. The atoms with lines are numbered, and the rest of the species and the slab's nearest atoms follow.", "cell_ang": [[11.531, 0.0, 0.0], [-5.766, 9.986, 0.0], [0.0, 0.0, 26.0]], "atoms": ["Al1 0.00 0.00 0.00", "C2 -1.59 -1.11 -3.08", "O3 -1.58 0.54 -0.09", "C4 -2.95 0.17 -0.10", "C5 1.46 1.25 0.12", "C6 -3.74 1.25 0.62", "Si7 -1.61 -1.10 -4.96", "Cl8 0.42 -2.07 0.07", "H 2.18 1.09 -0.68", "H 2.00 1.11 1.06", "H 1.12 2.28 0.08", "H -0.71 -1.64 -2.72", "H -1.57 -0.08 -2.71", "H -2.48 -1.61 -2.70", "C -3.16 -1.20 0.51", "H -4.81 1.04 0.55", "H -3.55 2.22 0.17", "H -3.46 1.29 1.67", "H -3.27 0.14 -1.14", "H -2.60 -1.97 -0.03", "H -2.83 -1.21 1.55", "H -4.22 -1.47 0.49", "Si 0.29 0.00 -5.81", "Si -1.61 -3.29 -5.81", "Si -3.51 0.00 -5.80", "Cl -3.51 2.25 -2.99", "Cl 0.31 -4.41 -2.98", "Cl 0.30 2.22 -2.98", "Cl 2.22 -1.10 -2.98", "Cl -3.52 -4.42 -2.98", "Cl -5.43 -1.09 -2.97", "Cl -7.37 2.23 -2.97"]}, "run_times": ["the ground state of a slab in VASP, in PBEsol and then r²SCAN, with its answer to a field (92 atoms): 731 s on 16 vCPUs (Intel Xeon).", "the ground state of a slab in VASP, in PBEsol and then r²SCAN and then HSE06 (92 atoms): 595 s on 16 vCPUs (Intel Xeon).", "a core hole of a slab in VASP, in PBEsol and then r²SCAN, 8 runs (92 atoms): 301 to 623 s each on 16 vCPUs (AMD EPYC, Intel Xeon).", "a core hole of a slab in VASP, in PBEsol and then r²SCAN and then HSE06, 8 runs (92 atoms): 382 to 598 s each on 16 vCPUs (AMD EPYC, Intel Xeon)."]}